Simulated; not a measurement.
{"formula": "AgCuIrO4", "space_group": "Imma", "property": "magnetic moments under pressure", "method": {"name": "r²SCAN, from cells of slightly less and more volume with the shape and atoms relaxed, at 0 K", "program": "dft", "known_error": "In our tests of r²SCAN on three strongly magnetic metals, the net moment's fall with pressure was within 12% of the measured one in two of them, but three times too small in YFe₂, and in 29 crystals whose d ln m/d ln V was 1 or more, another meta-GGA found no magnetic order in half, and typically differed by a factor of two in the rest."}, "notes": ["The values leave out spin–orbit coupling.", "The remaining notes are on the crystal's structure and ground state.", "r²SCAN binds monovalent Cu in oxides too weakly against divalent Cu and the metal, by about 0.1 eV for each Cu atom in our test against measurement. So it makes Cu₂O unstable against CuO and Cu, though the real one is stable.", "Without a U, r²SCAN can turn an insulating oxide or halide with moments into a metal.", "The magnetic orders were compared without spin–orbit coupling, which is strong on Ir, and can change which is lowest.", "r²SCAN can give a metal moments that are too large, or that the real one lacks, and can choose the wrong order."], "caution": "Some of these results are doubtful; see the notes after them.", "values": {"log_moment_slope_with_log_volume": 1.28, "hydrostatic_bulk_modulus_GPa": 122}, "structure": {"cell": {"a": 5.62, "b": 6.199, "c": 9.844}, "sites": [["Ag", "4e", 0, 0.25, 0.6726], ["Cu", "4c", 0.25, 0.25, 0.25], ["Ir", "4a", 0, 0, 0], ["O", "8h", 0, 0.0482, 0.1984], ["O", "8i", 0.2194, 0.25, 0.9871]], "relaxed_in": "r²SCAN", "starting_structure": "a calculated one from the Alexandria database"}, "ground_state": {"method": "r²SCAN", "program": "dft", "energy_above_hull_meV_per_atom": 67, "magnetic_order": "ferrimagnetic"}, "notes_on_the_results": {"notes": ["With 2% less and more volume (steps of 0.02 in ln V), and the shape and atoms relaxed, in the same magnetic order, the pressure changes by +2.54 and −2.34 GPa, which is a bulk modulus of 122 GPa. Each 1% of volume changes a by 0.56%, b by 0.16% and c by 0.29%.", "The integral of the spin density's size, which is 0.28 μB per atom, changes by −2.87% when squeezed and by +2.25% when stretched, so d ln m/d ln V is 1.28. The net moment changes by −0.022 and +0.013 μB per formula unit.", "Its elastic constants didn't settle whether the structure is mechanically stable, and these results are for it with its symmetry kept.", "The remaining notes are on the crystal's structure and ground state.", "Spin–orbit coupling takes the ground state's density of states at the Fermi level from 0.40 to 0.56 per eV per atom. So large a change may come from a sharp peak, and is then unreliable.", "Spin–orbit coupling takes the ground state's largest spin moment from 0.60 to 0.40 μB."]}, "run_times": {"this_property": ["r²SCAN relaxation in a fixed cell, 6 runs (14 atoms, 576 k-points, spin-polarised): from 40 s (2 steps) to 84 s (4 steps) on 16 vCPUs (Intel Xeon), summing to 6.0 min."]}}